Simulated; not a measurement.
{"material": "amorphous Si₅₄B₄₆ at 2.267 g/cm³", "family": "covalent amorphous films", "design": {"base": "B", "second": "Si", "second_percent": 54, "third": null, "third_percent": 0, "fourth": null, "fourth_percent": 0, "packing": 96}, "nominal_atomic_percent": {"B": 46.0, "Si": 54.0}, "method": "One cell of this glass, which learned potentials quenched from the melt and DFT then relaxed. One cell's values scatter about the glass's. Springs hindered gas molecules from forming while it was hot, and where there is Si they also hinder any O from bonding to C or H. The density is an input. So fast a quench leaves far more dangling bonds than a real film has, and the composition may really crystallise or unmix. VASP then calculated the cells in r²SCAN+rVV10 at one k-point, without spin. A cell counts as relaxed if no force is over 0.15 eV/Å. A learned potential proposes how the ions follow a strain or a field, and directions in which it slides are pinned. That can leave one cell's modulus a fifth too high. The moduli are Voigt's averages, an upper bound. Neighbours are counted within 0.4 Å of the sum of their covalent radii but not across four-membered rings, and their means are over the atoms other than hydrogen. The mean bond length averages each kind of bond's median, and leaves out bonds to hydrogen. The formation energy is from the elements' crystals and molecules, whose runs had their own cutoff and k-meshes, with no correction. The electrons' responses are plain r²SCAN's. The spectrum is of independent electrons on a finer mesh, with the empty bands raised by HSE06's shift. The index is at 633 nm, from ε∞ in a finite field, with that spectrum's dispersion. A defect's absorption can pull a cell's index below √ε∞.", "check_against_measurements": {"summary": "Against measurements on deposited films, at their measured densities, this method's mean error, and its root-mean-square error in a change, were: Young's modulus 15% high and 31% (9 cases, and 4 with no value); index 31% high and 76% (10 cases, and 7 with no value); dielectric constant κ 4% low and 23% (13 cases, and 1 with no value). Over amorphous materials of all sorts, they were 1% high and 2% for 50 bond lengths, and 1% high and 13% for 53 coordination numbers. The index did no better than predicting no change. No formation energy or thermal conductivity was compared.", "properties": {"Young's modulus": {"bar": "missed, with an error in a change of 31%, against a bar of 22% and 143% for predicting no change", "least_change_taken_as_resolved": "37%"}, "dielectric constant κ": {"bar": "missed, with an error in a change of 23%, against a bar of 15% and 40% for predicting no change", "least_change_taken_as_resolved": "27%"}, "mean bond length": {"bar": "missed, with an error in a change of 2.7% among films, against a bar of 2% and 22% for predicting no change", "least_change_taken_as_resolved": "4%"}, "mean coordination number": {"bar": "missed, with an error in a change of 13% (15% among films), against a bar of 10% and 69% for predicting no change", "least_change_taken_as_resolved": "17%"}}, "failed": {"refractive index": "an error in a change of 76%, against a bar of 3.5% and 18% for predicting no change"}}, "atoms_in_the_cell": {"B": 46, "Si": 54}, "density_g_per_cm3": 2.267, "youngs_modulus_gpa": 138.141, "mean_coordination": 4.76, "mean_bond_length_angstrom": 2.061, "formation_energy_ev_per_atom": 0.287, "pressure_gpa": -2.221, "bulk_modulus_gpa": 86.309, "shear_modulus_gpa": 56.007, "hse06_gap_between_levels_at_gamma_ev": 0.388, "failures": ["It gave no response to a field. Its gap in r²SCAN is under 0.25 eV, which is too narrow for a finite field."], "structure_from_the_learned_potential": {"cubic_cell_side_angstrom": 11.383, "positions_angstrom": {"B": [[2.024, 9.293, 5.39], [2.677, 5.416, 0.319], [1.996, 3.377, 9.087], [2.075, 5.265, 8.873], [5.112, 1.938, 6.994], [1.371, 3.066, 10.762], [4.894, 9.213, 2.678], [0.516, 0.129, 2.698], [11.357, 5.218, 1.443], [0.961, 0.663, 4.311], [2.889, 7.864, 4.844], [3.152, 2.997, 10.354], [0.237, 8.698, 1.198], [3.931, 4.478, 10.972], [3.619, 0.84, 6.939], [4.8, 7.978, 1.383], [4.799, 0.723, 8.279], [4.008, 9.57, 1.257], [3.477, 8.303, 0.283], [2.578, 3.661, 0.519], [2.185, 7.225, 3.344], [6.291, 7.832, 9.982], [2.227, 8.027, 6.55], [3.554, 4.28, 9.181], [0.887, 1.857, 2.965], [10.981, 10.869, 4.051], [10.999, 1.351, 1.827], [1.647, 11.194, 11.033], [1.563, 5.992, 10.456], [3.543, 0.718, 2.213], [10.186, 11.197, 2.555], [0.659, 8.772, 6.389], [9.783, 1.968, 4.526], [9.419, 0.269, 4.165], [2.086, 8.945, 3.665], [10.712, 2.655, 3.098], [5.915, 10.707, 8.205], [0.154, 2.215, 4.543], [3.28, 5.824, 10.02], [1.079, 4.668, 0.258], [10.83, 0.748, 5.206], [6.626, 1.466, 5.73], [3.218, 10.068, 2.792], [0.673, 8.115, 2.843], [4.096, 0.059, 3.622], [4.295, 10.578, 7.601]], "Si": [[3.591, 11.349, 0.325], [9.739, 9.691, 1.294], [1.852, 1.947, 7.589], [1.62, 6.14, 7.073], [8.156, 2.826, 5.391], [1.463, 7.928, 11.105], [1.447, 9.785, 9.633], [1.456, 10.282, 1.469], [9.971, 4.396, 2.625], [6.26, 6.301, 4.613], [6.452, 7.112, 0.466], [7.02, 9.647, 9.564], [5.667, 4.682, 2.916], [8.863, 9.429, 8.011], [4.685, 1.535, 4.987], [0.279, 4.508, 9.665], [5.998, 10.917, 2.944], [11.198, 9.643, 7.973], [7.528, 11.199, 4.759], [11.368, 0.547, 7.114], [3.152, 8.973, 8.139], [5.728, 4.745, 0.516], [8.322, 7.377, 4.277], [5.669, 9.173, 6.643], [0.067, 9.045, 4.527], [0.856, 3.365, 5.981], [4.168, 7.652, 9.854], [4.488, 1.494, 10.157], [7.983, 2.585, 9.183], [3.184, 6.765, 1.694], [8.402, 7.792, 1.916], [8.33, 10.863, 11.173], [9.051, 1.547, 2.573], [10.74, 5.023, 6.779], [0.34, 1.389, 11.265], [6.415, 5.386, 6.863], [6.891, 1.008, 7.679], [3.893, 3.522, 3.946], [2.927, 4.51, 5.844], [10.077, 5.808, 4.641], [6.436, 2.585, 11.072], [8.485, 4.18, 7.348], [4.622, 3.907, 7.435], [7.785, 3.84, 3.314], [6.066, 7.348, 8.112], [9.642, 1.133, 10.148], [2.677, 11.235, 5.21], [2.641, 2.587, 2.243], [0.588, 6.005, 3.269], [7.133, 0.898, 1.247], [9.326, 0.331, 8.048], [7.924, 9.161, 5.869], [10.598, 7.031, 1.488], [4.822, 8.209, 4.532]]}}, "structure_relaxed_by_dft": {"cubic_cell_side_angstrom": 11.383, "positions_angstrom": {"B": [[2.019, 9.26, 5.395], [2.66, 5.424, 0.29], [2.003, 3.403, 9.074], [2.096, 5.286, 8.851], [5.144, 1.947, 6.979], [1.356, 3.095, 10.734], [4.759, 9.593, 2.99], [0.502, 0.119, 2.702], [11.331, 5.209, 1.405], [0.954, 0.666, 4.302], [2.915, 7.847, 4.844], [3.149, 2.998, 10.352], [0.217, 8.682, 1.19], [3.929, 4.479, 10.969], [3.629, 0.847, 6.935], [4.796, 7.878, 0.908], [4.813, 0.744, 8.296], [4.215, 9.531, 1.329], [3.398, 8.454, 0.251], [2.569, 3.671, 0.507], [2.216, 7.158, 3.314], [6.445, 7.774, 9.974], [2.256, 8.05, 6.608], [3.573, 4.284, 9.182], [0.873, 1.853, 2.95], [10.994, 10.846, 4.07], [11.006, 1.338, 1.803], [1.627, 11.201, 11.036], [1.569, 6.024, 10.429], [3.465, 0.657, 2.18], [10.172, 11.153, 2.576], [0.654, 8.676, 6.414], [9.774, 1.973, 4.513], [9.421, 0.248, 4.174], [2.012, 8.858, 3.65], [10.673, 2.645, 3.075], [5.93, 10.705, 8.231], [0.146, 2.233, 4.519], [3.305, 5.834, 10.017], [1.066, 4.677, 0.222], [10.826, 0.755, 5.206], [6.664, 1.459, 5.748], [3.088, 10.009, 2.732], [0.632, 8.031, 2.853], [4.053, 11.296, 3.573], [4.318, 10.576, 7.666]], "Si": [[3.57, 11.301, 0.294], [9.718, 9.661, 1.305], [1.895, 1.996, 7.562], [1.554, 6.182, 7.062], [8.159, 2.858, 5.377], [1.408, 7.96, 11.062], [1.407, 9.815, 9.644], [1.386, 10.287, 1.42], [9.941, 4.378, 2.535], [6.247, 6.319, 4.602], [6.591, 7.0, 0.433], [7.067, 9.643, 9.566], [5.606, 4.704, 2.925], [8.872, 9.503, 7.98], [4.705, 1.443, 4.968], [0.269, 4.548, 9.631], [6.056, 11.103, 2.956], [11.217, 9.685, 7.941], [7.547, 11.178, 4.803], [11.372, 0.608, 7.1], [3.176, 8.99, 8.232], [5.737, 4.711, 0.529], [8.322, 7.364, 4.307], [5.635, 9.116, 6.729], [0.051, 9.007, 4.574], [0.828, 3.4, 5.95], [4.265, 7.623, 9.94], [4.482, 1.482, 10.187], [8.014, 2.602, 9.197], [3.213, 6.76, 1.626], [8.4, 7.768, 1.957], [8.315, 10.861, 11.201], [9.082, 1.485, 2.558], [10.71, 5.04, 6.798], [0.367, 1.415, 11.255], [6.422, 5.368, 6.844], [6.879, 1.028, 7.723], [3.894, 3.442, 3.945], [2.942, 4.479, 5.833], [10.042, 5.745, 4.629], [6.429, 2.588, 11.043], [8.478, 4.182, 7.334], [4.641, 3.908, 7.439], [7.793, 4.054, 3.372], [6.092, 7.287, 8.13], [9.643, 1.148, 10.237], [2.647, 11.228, 5.262], [2.641, 2.548, 2.211], [0.6, 5.932, 3.253], [7.149, 0.968, 1.248], [9.401, 0.376, 8.141], [7.868, 9.129, 5.882], [10.592, 7.023, 1.512], [4.85, 8.252, 4.593]]}}, "run_times": ["melt and quenches on learned NEPs in LAMMPS, and an anneal on PET-MAD-S 1.6, 6 runs (100 atoms): 2,194 to 4,531 s each on 4 vCPUs (AMD EPYC, Intel Xeon).", "r²SCAN+rVV10 relaxation in VASP, 6 runs (100 atoms): 319 to 871 s each on 16 vCPUs (AMD EPYC, Intel Xeon).", "r²SCAN response to a field in VASP, with no result, 3 runs: 39 to 54 s each on 16 vCPUs (AMD EPYC, Intel Xeon).", "r²SCAN+rVV10 elastic constants in VASP, 6 runs (100 atoms): 568 to 1,087 s each on 16 vCPUs (AMD EPYC).", "HSE06 levels in VASP, 4 runs (100 atoms): 44 to 87 s each on 16 vCPUs (AMD EPYC, Intel Xeon).", "r²SCAN optical spectrum in VASP, 4 runs (100 atoms): 339 to 391 s each on 16 vCPUs (AMD EPYC).", "r²SCAN response to a field in VASP (100 atoms): 1,784 s on 16 vCPUs (AMD EPYC).", "r²SCAN+rVV10 force constants in VASP (100 atoms): 391 s on 16 vCPUs (AMD EPYC)."]}